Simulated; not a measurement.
{"formula": "Na2TlBiCl6", "space_group": "R3", "property": "refractive index and optical absorption", "method": {"name": "r²SCAN+rVV10 by independent particles, moved to HSE06's gap, without excitons, local fields, phonons or spin–orbit coupling", "program": "dft", "known_error": "In our tests on 54 crystals with direct gaps over 1.2 eV, it missed the refractive index measured below the gap by 3% on average, while Abbe numbers were about a quarter too high, and absorption near the edge was often only half the measured."}, "notes": ["The onsets share the error of HSE06's gap. In our tests on ten halides of Tl or Pb, HSE06 without spin–orbit coupling missed the measured gap by 0.3 eV on average, either way.", "In our tests on five halides of Tl or Pb, HSE06's gap with the coupling was 0.4 to 1.0 eV narrower than the measured one.", "Coordinates of k are in the reciprocal axes of the conventional cell.", "The remaining notes are on the crystal's structure and ground state.", "Without spin–orbit coupling, the gap in r²SCAN+rVV10 of a compound of Pb, Bi or Po can be far wider than the real one, as it is in PbTe and Bi₂Te₃.", "With spin–orbit coupling a gap in r²SCAN+rVV10 is usually too narrow, so it needn't be nearer the real one than the gap without."], "caution": "Some of these results are doubtful; see the notes after them.", "values": {"refractive_index_at_long_wavelengths": 1.89, "electronic_permittivity": 3.58, "refractive_index_at_589_nm": 1.95, "refractive_index_at_589_nm_by_polarisation": {"across c": 1.96, "along c": 1.94}, "birefringence_at_long_wavelengths": 0.013, "birefringence_at_589_nm": 0.014, "abbe_number": 21, "onset_of_direct_absorption_at_1_per_μm_eV": 4.69, "onset_above_band_gap_eV": 0.13, "onset_of_direct_absorption_at_10_per_μm_eV": 4.73, "direct_absorption_at_589_nm_per_μm": 0, "efficiency_of_an_ideal_solar_cell_0.5_μm_thick_by_direct_absorption_percent": 0.0}, "structure": {"cell": {"a": 7.154, "c": 19.075}, "sites": [["Na", "3a", 0, 0, 0], ["Na", "3a", 0, 0, 0.4821], ["Tl", "3a", 0, 0, 0.2034], ["Bi", "3a", 0, 0, 0.6797], ["Cl", "9b", 0.0109, 0.3449, 0.749], ["Cl", "9b", 0.0202, 0.5981, 0.254]], "relaxed_in": "r²SCAN+rVV10", "starting_structure": "a calculated one from the Alexandria database"}, "ground_state": {"method": "r²SCAN+rVV10", "program": "dft", "energy_above_hull_meV_per_atom": 28, "magnetic_order": "none"}, "notes_on_the_results": {"notes": ["Every transition is moved up by 0.52 eV, which makes the least direct gap 4.69 eV, as in HSE06. The band gap in HSE06 is 4.56 eV, and without phonons nothing is absorbed between the two.", "The transition across r²SCAN+rVV10's least direct gap, at a point near k = (0.07, 0, 0.11), is allowed: its Kane energy 2|p|²/m is 1.16 eV, as a mean over polarisations (1.3 across c and 0.79 along c).", "Up to 12 eV, the mean ε₂, smoothed by 0.1 eV, has peaks of 5.0 at 5.2 eV, 7.2 at 6.4 eV, 2.3 at 8.1 eV and 4.1 at 11.0 eV.", "Spin–orbit coupling, which is left out, narrows the least direct gap by 1.32 eV, and may move the onsets by as much."]}, "run_times": {"this_property": ["HSE06 single point with band energies (10 atoms, 25 k-points, bands at 5 k-points): 14 s on 16 vCPUs (Intel Xeon).", "r²SCAN+rVV10 single point with independent-particle optics (10 atoms, 4×4×4 k-mesh, 95 bands, k·p interpolation between the k-points): 52 s on 4 vCPUs (Intel Xeon).", "r²SCAN+rVV10 single point with independent-particle optics (10 atoms, 4×4×4 k-mesh, 1 k-point for the optics, 25 empty bands): 53 s on 4 vCPUs (Intel Xeon).", "Together these used 11 vCPU-minutes."]}}